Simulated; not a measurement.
{"formula": "SbAs", "space_group": "R3m", "property": "band gap", "method": {"name": "HSE06, without phonons or spin–orbit coupling, but for the values that name the coupling", "program": "dft", "known_error": "In our tests HSE06 closed several narrow gaps, of up to 0.3 eV, and an optical one of 0.75 eV. A zero can also be false where the real crystal has a lower symmetry."}, "structure": {"cell": {"a": 4.056, "c": 10.891}, "sites": [["Sb", "3a", 0, 0, 0], ["As", "3a", 0, 0, 0.461]], "relaxed_in": "r²SCAN+rVV10", "starting_structure": "a calculated one from the Materials Project"}, "values": {"band_gap_eV": 0.0, "band_gap_with_spin_orbit_eV": 0.0}, "measured": ["Measured: band gap 0 eV (metallic, no gap)."], "ground_state": {"method": "r²SCAN+rVV10", "program": "dft", "energy_above_hull_meV_per_atom": 0, "band_gap_eV": 0.0, "band_gap_with_spin_orbit_eV": 0.0, "magnetic_order": "none"}, "notes_on_the_results": {"notes": ["The valence and conduction bands overlap, by at least 0.56 eV.", "When HSE06 is made self-consistent with spin–orbit coupling, any gap is still under 0.05 eV."]}, "run_times": {"this_property": ["HSE06 single point with band energies (2 atoms, 7×7×7 k-mesh, bands at 8 k-points): 14 s on 16 vCPUs (Intel Xeon).", "HSE06+SOC single point with band energies (2 atoms, 7×7×7 k-mesh, bands at 4 k-points): 2.0 min on 16 vCPUs (AMD EPYC).", "Together these used 36 vCPU-minutes."]}}